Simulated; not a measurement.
{"conductor": "W (bcc)", "boundary": "Σ5 (310)[001] symmetric tilt boundary", "disorientation_deg": 36.9, "guest": "N", "series": ["The resistance that guests add to the Σ5 (310)[001] symmetric tilt boundary of W (bcc)", "The resistance that N adds to conductors' grain boundaries"], "method": "Landauer transmission at zero bias between two semi-infinite perfect crystals, from plane-wave PAW DFT in our DFT code, in r²SCAN, PBEsol, LAK (the meta-GGA of Lebeda, Aschebrock and Kümmel) and PBEsol+SOC (with spin–orbit coupling), all on one structure. The junction's potential comes from a slab of 50 atoms, with about 15 Å or more of each crystal, k-points that span 38 Å or more, a Gaussian smearing of 0.1 eV and no search for lower electronic states. Each crystal's potential comes from a bulk run of its own. The plane waves fade out smoothly around 510 eV in r²SCAN, 480 eV in PBEsol, 570 eV in LAK and 480 eV in PBEsol+SOC. The conductance per area, G, is averaged over the electrons' energies at 300 K, with the atoms at rest, and is summed over 2,454 inequivalent k-points in r²SCAN, which the program refined. With G₁ and G₂ the perfect crystals' ballistic conductances, the specific resistance is 1/G − (1/G₁ + 1/G₂)/2, a formula that takes the arriving electrons' directions to be randomised. 1 fΩ m² is 10⁻¹⁵ Ω m². Those sizes and methods are of the cell with 6.3 guests per nm². The clean boundary has the same cutoffs, in its own repeat.", "structure_found_by": "The clean boundary is flat, ordered and at 0 K. 2,115 trials on interatomic potentials, ranked by the learned potential PET-MAD, proposed its forms. r²SCAN relaxed the best in a periodic bicrystal, whose boundaries are about 13 Å apart, and this is the lowest that ended soundly, or the simplest that ties with it. It was then set between two perfect crystals at r²SCAN's lattice, which were held at the offset of that bicrystal's grains, and r²SCAN relaxed the 19 Å between them again, in a slab with about 7 Å or more of each. At 1.26 guests per nm², a learned potential proposed the guest's sites, r²SCAN relaxed 7 of them, and the lowest sound one was taken. Each denser cell starts from that site in a smaller repeat, with no new search, so it needn't be the lowest form at its coverage, and whether it would form wasn't calculated. Every cell was relaxed as a bicrystal with guests at one of its two boundaries, whose grains could part and slide, and then between perfect crystals as the clean one was. The guests are an ordered array, and not a random one. The dilute guest had no moment over 0.1 μB, so no cell has spin.", "tests": "On 15 ordered grain boundaries in 11 conductors, 25 Å of each crystal in the slab changed the resistance by at most 0.5%. Relaxing a region about 10 Å thicker around each of those boundaries changed its resistance by at most 2%. As a second code, SIESTA with TBtrans repeated 200 of our smaller ordered boundaries in PBEsol, on the same structures and by the same formula. Of those, 95 had a guest, and 183 were drawn at random. It gave no result on 2 more. Our DFT code's whole resistance differed from SIESTA's by a median 1.3%, and by at most 20%. In seven null tests, in which the guest was the host's own atom in a shaken supercell, the resistance came within 1.5% of the clean boundary's, and our margin for a real change is twice that. Without the refined run, what the guests add in the main method moved by a median 0.2% of the clean boundary's resistance, and by at most 3%, in 51 cells of 19 cases. A null test at copper's coherent twin was then 3.6% off, so without that run the margin is 7% at a boundary that reflects under a tenth.", "lab_check": "We found no usable measurement of what a known amount of an impurity adds to a boundary's resistance. On elemental metals' clean boundaries this method missed its lab check, as in earlier studies, since real polycrystals resisted up to several times as much.", "the_dilute_site": {"about": "In r²SCAN, PBEsol and RPBE, on r²SCAN's structures, scaled to each method's lattice, at a fixed length and at 0 K. A negative energy favours the boundary over the guest's lowest site in the bulk. In 20 tests, twice the area moved such an energy by about 0.04 eV on average (3 to 6% of the mean size), and by 0.2 eV at most. The lab check above isn't of these energies.", "sort": "an added atom", "distance_from_the_boundary's_plane_A": 0.0, "segregation_energy_eV": {"r²SCAN": -2.39, "PBEsol": -2.38, "RPBE": -2.27}}, "by_coverage": [{"guests_per_nm2": 1.26, "guests'_spacing_along_their_rows_and_between_those_A": [9.4, 8.5], "doubts": ["Some of these results are doubtful; see the notes after them."], "results": {"r²SCAN": {"specific_resistance_fOhm_m2": 1.23, "conductance_per_fOhm_m2": 0.4197, "perfect_crystal's_ballistic_conductance_per_fOhm_m2": 0.87, "percent_of_channels_reflected": 51.8, "program's_estimate_of_the_k_sum's_error_in_the_conductance_percent": 0.6}, "PBEsol": {"specific_resistance_fOhm_m2": 1.14, "conductance_per_fOhm_m2": 0.4567, "perfect_crystal's_ballistic_conductance_per_fOhm_m2": 0.951, "percent_of_channels_reflected": 52.0, "program's_estimate_of_the_k_sum's_error_in_the_conductance_percent": 0.6}, "LAK": {"specific_resistance_fOhm_m2": 1.42, "conductance_per_fOhm_m2": 0.3669, "perfect_crystal's_ballistic_conductance_per_fOhm_m2": 0.765, "percent_of_channels_reflected": 52.0, "program's_estimate_of_the_k_sum's_error_in_the_conductance_percent": 0.7}, "PBEsol+SOC": {"specific_resistance_fOhm_m2": 1.35, "conductance_per_fOhm_m2": 0.3867, "perfect_crystal's_ballistic_conductance_per_fOhm_m2": 0.806, "percent_of_channels_reflected": 52.0, "program's_estimate_of_the_k_sum's_error_in_the_conductance_percent": 0.8}}, "clean_boundary's_specific_resistance_fOhm_m2": {"r²SCAN": 1.13, "PBEsol": 1.03, "LAK": 1.28, "PBEsol+SOC": 1.24}, "added_resistance_fOhm_m2": {"r²SCAN": 0.1, "PBEsol": 0.11, "LAK": 0.13, "PBEsol+SOC": 0.1}, "added_as_percent_of_the_clean": {"r²SCAN": 9, "PBEsol": 11, "LAK": 10, "PBEsol+SOC": 8}, "agreement": "All 4 methods with a value have it raise the resistance, by 8% to 11%.", "in_r²SCAN": {"guest's_neighbours_within_1.25_times_its_shortest_bonds_A": {"W": [2.0, 2.0, 2.01, 2.14, 2.14]}, "widening_over_the_clean_boundary_A": 0.08, "grains'_slide_from_the_start_A": 0.19, "largest_change_in_a_distance_under_3.5_A_from_the_start_A": 0.04, "guest's_Bader_charge_e": -1.54}, "notes_on_the_results": {"doubts": ["In r²SCAN and PBEsol and LAK and PBEsol+SOC this cell or the clean one lacks the second, refined self-consistent run, so their difference is less sure."]}}, {"guests_per_nm2": 3.15, "guests'_spacing_along_their_rows_and_between_those_A": [5.3, 6.0], "doubts": ["Some of these results are doubtful; see the notes after them."], "results": {"r²SCAN": {"specific_resistance_fOhm_m2": 1.22, "conductance_per_fOhm_m2": 0.4212, "perfect_crystal's_ballistic_conductance_per_fOhm_m2": 0.87, "percent_of_channels_reflected": 51.6, "program's_estimate_of_the_k_sum's_error_in_the_conductance_percent": 0.7}, "PBEsol": {"specific_resistance_fOhm_m2": 1.15, "conductance_per_fOhm_m2": 0.4538, "perfect_crystal's_ballistic_conductance_per_fOhm_m2": 0.951, "percent_of_channels_reflected": 52.3, "program's_estimate_of_the_k_sum's_error_in_the_conductance_percent": 0.6}, "LAK": {"specific_resistance_fOhm_m2": 1.37, "conductance_per_fOhm_m2": 0.3738, "perfect_crystal's_ballistic_conductance_per_fOhm_m2": 0.766, "percent_of_channels_reflected": 51.2, "program's_estimate_of_the_k_sum's_error_in_the_conductance_percent": 0.6}, "PBEsol+SOC": {"specific_resistance_fOhm_m2": 1.38, "conductance_per_fOhm_m2": 0.3815, "perfect_crystal's_ballistic_conductance_per_fOhm_m2": 0.806, "percent_of_channels_reflected": 52.7, "program's_estimate_of_the_k_sum's_error_in_the_conductance_percent": 0.8}}, "clean_boundary's_specific_resistance_fOhm_m2": {"r²SCAN": 1.13, "PBEsol": 1.03, "LAK": 1.28, "PBEsol+SOC": 1.24}, "added_resistance_fOhm_m2": {"r²SCAN": 0.09, "PBEsol": 0.12, "LAK": 0.08, "PBEsol+SOC": 0.14}, "added_as_percent_of_the_clean": {"r²SCAN": 8, "PBEsol": 12, "LAK": 7, "PBEsol+SOC": 11}, "agreement": "All 4 methods with a value have it raise the resistance, by 7% to 12%.", "in_r²SCAN": {"guest's_neighbours_within_1.25_times_its_shortest_bonds_A": {"W": [1.99, 2.07, 2.07, 2.07, 2.07]}, "widening_over_the_clean_boundary_A": 0.18, "grains'_slide_from_the_start_A": 0.62, "largest_change_in_a_distance_under_3.5_A_from_the_start_A": 0.19, "guest's_Bader_charge_e": -1.55}, "notes_on_the_results": {"doubts": ["From its start at the searched site the grains slid by 0.6 Å, and neighbours' distances changed by up to 0.2 Å. So the boundary has changed its form, and the added resistance includes that.", "In r²SCAN and PBEsol and LAK and PBEsol+SOC this cell or the clean one lacks the second, refined self-consistent run, so their difference is less sure."]}}, {"guests_per_nm2": 6.3, "guests'_spacing_along_their_rows_and_between_those_A": [3.2, 5.0], "doubts": ["Some of these results are doubtful; see the notes after them."], "results": {"r²SCAN": {"specific_resistance_fOhm_m2": 1.57, "conductance_per_fOhm_m2": 0.3676, "perfect_crystal's_ballistic_conductance_per_fOhm_m2": 0.87, "percent_of_channels_reflected": 57.8, "program's_estimate_of_the_k_sum's_error_in_the_conductance_percent": 0.5}, "PBEsol": {"specific_resistance_fOhm_m2": 1.46, "conductance_per_fOhm_m2": 0.3973, "perfect_crystal's_ballistic_conductance_per_fOhm_m2": 0.95, "percent_of_channels_reflected": 58.2, "program's_estimate_of_the_k_sum's_error_in_the_conductance_percent": 0.7}, "LAK": {"specific_resistance_fOhm_m2": 1.74, "conductance_per_fOhm_m2": 0.3281, "perfect_crystal's_ballistic_conductance_per_fOhm_m2": 0.766, "percent_of_channels_reflected": 57.1, "program's_estimate_of_the_k_sum's_error_in_the_conductance_percent": 0.6}, "PBEsol+SOC": {"specific_resistance_fOhm_m2": 1.83, "conductance_per_fOhm_m2": 0.3261, "perfect_crystal's_ballistic_conductance_per_fOhm_m2": 0.806, "percent_of_channels_reflected": 59.6, "program's_estimate_of_the_k_sum's_error_in_the_conductance_percent": 0.7}}, "clean_boundary's_specific_resistance_fOhm_m2": {"r²SCAN": 1.13, "PBEsol": 1.03, "LAK": 1.28, "PBEsol+SOC": 1.24}, "added_resistance_fOhm_m2": {"r²SCAN": 0.44, "PBEsol": 0.44, "LAK": 0.46, "PBEsol+SOC": 0.59}, "added_as_percent_of_the_clean": {"r²SCAN": 39, "PBEsol": 42, "LAK": 36, "PBEsol+SOC": 47}, "agreement": "All 4 methods with a value have it raise the resistance, by 36% to 47%.", "in_r²SCAN": {"guest's_neighbours_within_1.25_times_its_shortest_bonds_A": {"W": [1.97, 2.13, 2.13, 2.13, 2.13]}, "widening_over_the_clean_boundary_A": 0.27, "grains'_slide_from_the_start_A": 0.61, "largest_change_in_a_distance_under_3.5_A_from_the_start_A": 0.22, "guest's_Bader_charge_e": -1.54}, "notes_on_the_results": {"doubts": ["From its start at the searched site the grains slid by 0.6 Å, and neighbours' distances changed by up to 0.2 Å. So the boundary has changed its form, and the added resistance includes that.", "In r²SCAN and PBEsol and LAK and PBEsol+SOC this cell or the clean one lacks the second, refined self-consistent run, so their difference is less sure."]}}], "the_boundary": {"about": "In r²SCAN, for the clean boundary in the periodic bicrystal. A bond joins atoms within 3.83 Å. An atom is disturbed if its neighbours lie, as a root mean square, over a tenth of the shortest bond from their places in either grain.", "lattice_constants_A": [3.169, 3.169, 3.169], "energy_J_m2": 2.387, "excess_volume_A3_per_A2": 0.31, "repeat's_area_A2": 15.9, "the_boundary's_plane_is": "no mirror or glide plane", "disturbed_atoms_per_nm2": 31.5, "net_bonds_missing_per_nm2": 12.6, "shortest_distances_A": {"bicrystal": {"W–W": 2.57}, "bulk": {"W–W": 2.74}}}, "structure_at_6.3_guests_per_nm2": {"guest's_place_among_the_atoms_between_counted_from_0": 10, "repeat_in_the_plane_A": [[3.169, 0.0, 0.0], [1.5845, 5.0106, 0.0]], "lower_crystal": {"fills_the_heights_below_A": 3.665, "vectors_A": [[3.169, 0.0, 0.0], [-1.5845, 5.0106, 0.0], [-1.5845, 2.0042, 1.0021]], "atoms_A": [["W", 1.889, 1.499, 6.17]]}, "atoms_between_A": [["W", 3.473, 2.501, 4.163], ["W", 1.889, 4.501, 5.167], ["W", 1.888, 1.495, 6.17], ["W", 3.473, 3.498, 7.177], ["W", 0.303, 0.491, 8.169], ["W", 1.888, 2.486, 9.178], ["W", 3.472, 4.507, 10.148], ["W", 3.472, 1.44, 11.213], ["W", 1.887, 3.463, 12.112], ["W", 1.888, 0.791, 13.481], ["N", 3.472, 3.836, 13.481], ["W", 1.888, 3.463, 14.851], ["W", 3.472, 1.44, 15.749], ["W", 3.472, 4.506, 16.814], ["W", 1.887, 2.485, 17.785], ["W", 0.303, 0.49, 18.794], ["W", 3.472, 3.497, 19.785], ["W", 1.887, 1.494, 20.792], ["W", 1.887, 4.5, 21.795], ["W", 3.471, 2.501, 22.799]], "upper_crystal": {"fills_the_heights_above_A": 23.298, "vectors_A": [[-3.169, 0.0, 0.0], [1.5845, -5.0106, 0.0], [1.5845, -2.0042, 1.0021]], "atoms_A": [["W", 1.887, 1.499, 20.792]]}}, "run_times": ["r²SCAN relaxation between two leads, in our DFT code, 2 runs (33 to 34 atoms): 33 to 66 s each on 16 vCPUs (AMD EPYC).", "r²SCAN relaxation of a bicrystal and its third vector, in our DFT code, 2 runs (130 to 131 atoms): 66 to 220 s each on 32 vCPUs (AMD EPYC).", "r²SCAN relaxation between two leads, in our DFT code, 2 runs (67 to 166 atoms): 86 to 1,388 s each on 32 vCPUs (AMD EPYC, Intel Xeon).", "r²SCAN transmission in our DFT code, in which at least one calculation stopped for want of memory (246 atoms): 1,327 s on 32 vCPUs (Intel Xeon).", "r²SCAN transmission in our DFT code (246 atoms): 487 s on one H100.", "PBEsol transmission in our DFT code, 2 runs (99 to 246 atoms): 2,760 to 19,174 s each on 32 vCPUs (AMD EPYC).", "LAK transmission in our DFT code, in which at least one calculation stopped for want of memory (246 atoms): 570 s on 32 vCPUs (AMD EPYC).", "LAK transmission in our DFT code (246 atoms): 612 s on one H100.", "transmission in our DFT code, with no result as it ran out of memory: 147 s on one H100.", "PBEsol+SOC transmission in our DFT code, in which at least one calculation stopped for want of memory: 6 s on 32 vCPUs (Intel Xeon).", "PBEsol+SOC transmission in our DFT code, 2 runs (99 to 246 atoms): 624 to 5,644 s each on one H100.", "r²SCAN transmission in our DFT code, 2 runs (49 to 50 atoms): 1,038 to 2,255 s each on 16 vCPUs (AMD EPYC, Intel Xeon).", "PBEsol transmission in our DFT code, 2 runs (49 to 50 atoms): 845 to 987 s each on 16 vCPUs (AMD EPYC).", "LAK transmission in our DFT code, 2 runs (49 to 50 atoms): 2,109 to 2,714 s each on 16 vCPUs (AMD EPYC 9755, Intel Xeon).", "PBEsol+SOC transmission in our DFT code, 2 runs (49 to 50 atoms): 5,204 to 7,593 s each on 32 vCPUs (Intel Xeon).", "r²SCAN relaxation of a bicrystal and its third vector, in our DFT code, 4 runs (26 to 53 atoms): 40 to 211 s each on 16 vCPUs (AMD EPYC, Intel Xeon).", "r²SCAN transmission in our DFT code (99 atoms): 1,471 s on 32 vCPUs (AMD EPYC).", "LAK transmission in our DFT code (99 atoms): 3,312 s on 32 vCPUs (AMD EPYC)."]}